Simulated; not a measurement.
{"formula": "ScZr4S8", "space_group": "R-3m", "property": "phonon-limited electrical resistivity", "method": {"name": "An attempt at harmonic phonons and their coupling to the electrons by linear response in r²SCAN, without spin–orbit coupling, and then at the Boltzmann equation, whose result our own script scales to the converged plasma energy", "program": "dft", "known_error": "In our tests, several metals that have been made had an imaginary phonon in PBEsol, and of the 48 that didn't, three had one in r²SCAN."}, "notes": ["The DFT code relaxed the crystal again in r²SCAN, where its volume is the same. Linear response gave its harmonic phonons and their coupling to the electrons, on a mesh that stands for a supercell 13 Å wide. The electrons' smearing of 0.4 eV, with which the phonons were calculated, can hide a weak charge-density wave. For the sums over the Fermi surface, the phonons and their coupling were interpolated onto a much denser mesh."], "caution": "Some of these results are doubtful; see the notes after them.", "structure": {"cell": {"a": 7.264, "c": 18.217}, "sites": [["Sc", "3a", 0, 0, 0], ["Zr", "3b", 0, 0, 0.5], ["Zr", "9d", 0.5, 0, 0.5], ["S", "6c", 0, 0, 0.2466], ["S", "18h", 0.1662, 0.8338, 0.5843]], "relaxed_in": "r²SCAN", "starting_structure": "a calculated one from the Alexandria database"}, "values": {"resistivity_300K_microohm_cm": null}, "ground_state": {"method": "r²SCAN", "program": "dft", "energy_above_hull_meV_per_atom": 6, "magnetic_order": "none"}, "notes_on_the_results": {"notes": ["No value is given. In r²SCAN it has an imaginary harmonic phonon, of 10.7i meV at q = (0, 0.5, 1) in the reciprocal axes of the cell that is given. The crystal may distort, or be held by its atoms' own motion, or the functional may be wrong. In that phonon, Zr has 51% of the atoms' mean square displacement, Sc 33% and S 16%. That displacement is 56% in the plane of a and b and 44% along c. Of the mean square motion between Zr and its nearest neighbours (S), 22% is along the bonds and the rest across them. There were 2 runs, in which the phonons' mesh, the k-points and the Fermi surface's mesh stood for supercells of the following widths. At 13, 38 and 101 Å, some phonons came out imaginary between the calculated wavevectors, and λ was 0.88. At 15, 29 and 102 Å, a calculated phonon was imaginary, at 10.7i meV. The last run that gave numbers is the one at 13, 38 and 101 Å.", "The run's numbers follow all the same. They may be far off.", "By the Boltzmann equation, phonons give a perfect crystal 113 μΩ cm at 300 K, as the inverse of its mean conductivity. It is 93.9 in the plane of a and b, and 193 along c.", "Carriers, in r²SCAN: a plasma energy of 3.51 eV, 0.33 states per eV per atom at the Fermi level, and a root mean square speed of 0.55 × 10⁶ m/s. The plasma energy is a root mean square over directions. It is 3.93 in the plane of a and b, and 2.49 along c.", "Scattering: λ = 0.88, and λ_tr = 1.26 with each collision counted by how much it turns the current. Half of λ_tr comes from phonons under 8.9 meV. The lifetime, by Drude's formula, is 3.50 fs.", "In μΩ cm, the resistivity is 1207 λ_tr over the square of the plasma energy in eV, times 0.97 for how fully 300 K excites the phonons, and times 0.94 for the rest: the current favours the states that scatter least, and the bands change within kT of the Fermi level. With only the temperature and the phonons' excitation changed, as in Ziman's formula, it rises by 0.351% per K at 300 K, and falls to 22.5 μΩ cm at 77 K, where that formula errs high. Half of the resistivity at 77 K comes from phonons under 7.6 meV.", "The mean free path, weighted by the current, is 2.17 nm. That is so short that a real crystal's resistivity would begin to saturate, below this value. A square wire 8 nm wide along the best of three directions at right angles would have 115 μΩ cm, if its walls scatter every electron diffusely. Wires in other directions may differ: in our two tests on cubic metals, they gave up to 7% more in NiAl, and about twice as much in ReO₃.", "By Drude's formula, the resistivity is scaled from the plasma energy on the Fermi surface's mesh to the converged one. The mean free path isn't scaled, and its change with the mesh isn't given. With an eighth of the points on the mesh for the Fermi surface, the resistivity comes out 7% lower, and changes by up to 7% along single directions, and the wire's differs by 6%. That is usually mostly the coarser mesh's own error, and no error bar. The full mesh's density of states is within 3% of the converged one. These numbers are from the run at 13, 38 and 101 Å. The phonons were calculated directly at none of the wavevectors that would double the primitive cell, so an instability there could be missed. The usual correction of the interpolated phonons, from a finer mesh of k-points, couldn't be had, so they are interpolated plainly, which can put λ a fifth or more off."]}, "run_times": {"this_property": ["r²SCAN single point, 2 runs (13 atoms): 4 s (50 k-points) and 26 s (7×7×7 k-mesh) on 4 vCPUs (Intel Xeon).", "r²SCAN relaxation (13 atoms, 5×5×5 k-mesh, 2 steps): 14 s on 4 vCPUs (Intel Xeon 6975P-C).", "r²SCAN DFPT electron–phonon coupling with its ground state, Boltzmann resistivity and Eliashberg equations (13 atoms, 243 k-points, 9-point q-mesh, 4,608-point fine k- and q-mesh): 80 min on 60 vCPUs (Intel Xeon).", "r²SCAN DFPT electron–phonon coupling with its ground state, Boltzmann resistivity and Eliashberg equations, stopped early after an imaginary phonon (13 atoms, 4×4×4 k-mesh, 2×2×2 q-mesh): 1.9 min on 60 vCPUs (AMD EPYC).", "Together these used 82 vCPU-hours."]}}